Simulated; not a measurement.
{"material": "Gd₅Si₃ on α-Ga₂O₃(0001)", "family": "contacts to zinc oxide and gallium oxide", "design": {"semiconductor": "alpha-Ga2O3", "face": "(0001)", "contact": "Gd5Si3"}, "name": "Gd₅Si₃ on α-Ga₂O₃(0001)", "semiconductor": "alpha-Ga2O3", "semiconductor_face": "(0001)", "contact": "Gd5Si3", "contact_structure": "relaxed from COD 1533596", "contact_space_group": "P6_3/mcm", "spin": "none, so any magnetic order is left out", "terminating_element": null, "segregated_element": null, "method": "Periodic cells of alternating semiconductor and contact, each with two interfaces and its own orientation of the contact, which takes the strain. The learned potential PET-MAD chose each cell's endings and arrangement. Our DFT code then relaxed all but the semiconductor's middle in r²SCAN (PAW, 480 eV). That build's own runs of the bulk crystals set its energies and levels against tables of the crystals' lattices, energies of formation and HSE06 band edges. A barrier joins r²SCAN's Fermi level to the bulk's HSE06 band edges through the electrostatic potential in that middle, with spin–orbit coupling in the valence edge. It and the interface energy are means of the cell's two interfaces. The interface energy is against the bulk semiconductor and the strained contact, whose strain energy is the learned potential's, at the chemical potentials given, which are in the middle of any range that is left free, and against the pure element for any added atoms. That with no reservoir has each cell at the potentials that favour it least, of those that the two crystals allow. A relaxation has settled once its forces are under 0.12 eV/Å and the next step promises under 0.03 eV, or once they are under 0.35 eV/Å and two steps have gained under 0.03 eV.", "check_against_measurements": {"summary": "This method failed its comparison with measurements on such contacts. Against published electron barriers of 28 contacts on ZnO and β-Ga₂O₃, it was 0.57 eV off (root mean square), and 0.28 eV too low on average. The difference between two contacts was 0.75 eV off, which is worse than the 0.25 eV of predicting none, as it makes barriers vary with the metal far more than measured ones do. Compounds and interface energies are unchecked. That comparison came before the search was made to favour stoichiometric faces, and a rerun of most of its cases was still worse than predicting none. The calculated gaps of ZnO and β-Ga₂O₃ are only 2.50 and 4.19 eV, against a measured 3.35 (as quoted in Allen's thesis, University of Canterbury, 2008) and 4.88 (as quoted by Mock et al., Physical Review B 96, 245205, 2017), so hole barriers are probably too low. So these values are this method's, and aren't known to be a real contact's.", "properties": {}}, "notes": ["the 4f electrons of Gd are held in the core, as for a trivalent atom", "every interface is clean and at 0 K; the search lets the outer 3 to 4 Å of each crystal mix, which for a reactive metal can take up most or all of the contact, as that may be only 11 Å thick", "the search is short and can miss the lowest arrangement, and the barriers have no image lowering or band bending", "the k-mesh is shifted to leave out the zone's centre, so states at a band's very edge aren't sampled; a negative barrier means that the Fermi level lies in the band, and its size is rough", "VASP supplied the band edges' small steps from the k-mesh to the true extrema, and the spin–orbit shift", "the learned potential was given Y in place of Gd", "in choosing the cells, any more or less O than a stoichiometric face has was priced at whichever end of the semiconductor's range of chemical potentials favours it least"], "caution": "Some of these results are doubtful; see the notes after them.", "electron_barrier_eV": -0.35, "hole_barrier_eV": 4.97, "hse06_band_gap_eV": 4.62, "interface_energy_J_per_m2": -4.36, "interface_energy_with_no_reservoir_J_per_m2": -1.75, "values_are": "means over the cells", "cells_without_a_result": 0, "barrier_standard_error_eV": 0.27, "barrier_standard_error_is": "from the 0.27 eV by which such a contact's cells usually scatter", "chemical_potentials_against_the_elements_eV": {"Ga": -2.59, "O": -1.72, "Gd": -0.6, "Si": -1.0}, "cells": [{"contact_face": "(0001)", "contact_strains_percent": [1.2, 1.2], "area_angstrom2": 64.5, "formula": "Ga60Gd23O100Si10", "electron_barrier_eV": -0.35, "hole_barrier_eV": 4.97, "interface_energy_J_per_m2": -4.36, "rough_electron_barriers_at_the_semiconductors_upper_and_lower_faces_from_the_field_in_its_middle_eV": [-0.26, -0.43], "k_mesh": [4, 4, 1], "largest_force_eV_per_angstrom": 0.095, "relaxation_settled": true, "thickest_mixed_layer_angstrom": 4.7, "contact_atoms": 33, "contact_atoms_over_3.6_angstrom_from_the_semiconductors": 11, "structure_from_the_learned_potential": {"lattice_angstrom": [[0.0, 8.633, 0.0], [-7.476, -4.317, 0.0], [2.464, -1.669, 37.241]], "species": ["Gd", "Gd", "Si", "Gd", "Si", "Si", "Gd", "Gd", "O", "O", "Gd", "Gd", "O", "O", "Gd", "Gd", "O", "O", "Ga", "O", "O", "O", "Ga", "Ga", "Ga", "Ga", "O", "Ga", "O", "O", "O", "O", "O", "O", "O", "O", "Ga", "Ga", "Ga", "Ga", "Ga", "Ga", "O", "O", "O", "O", "O", "O", "O", "O", "O", "Ga", "Ga", "Ga", "Ga", "Ga", "Ga", "O", "O", "O", "O", "O", "O", "O", "O", "O", "Ga", "Ga", "Ga", "Ga", "Ga", "Ga", "O", "O", "O", "O", "O", "O", "O", "O", "O", "Ga", "Ga", "Ga", "Ga", "Ga", "Ga", "O", "O", "O", "O", "O", "O", "O", "O", "O", "Ga", "Ga", "Ga", "Ga", "Ga", "Ga", "O", "O", "O", "O", "O", "O", "O", "O", "O", "Ga", "Ga", "Ga", "Ga", "Ga", "Ga", "O", "O", "O", "O", "O", "O", "O", "O", "O", "Ga", "Ga", "Ga", "Ga", "Ga", "Ga", "O", "O", "O", "O", "O", "O", "O", "O", "O", "Ga", "Ga", "Ga", "Ga", "Ga", "Ga", "O", "O", "O", "O", "O", "O", "O", "Ga", "O", "O", "Ga", "Ga", "Ga", "Ga", "O", "O", "O", "Gd", "O", "Gd", "O", "O", "Gd", "O", "Ga", "Gd", "O", "Gd", "Gd", "O", "Si", "Gd", "Gd", "O", "Gd", "Si", "Si", "Gd", "Gd", "Si", "Si", "Gd", "Gd", "Gd", "Si", "Si"], "cartesian_positions_angstrom": [[-6.107, -0.713, -16.457], [-3.416, 3.745, -16.252], [-5.669, 1.96, -15.41], [-6.84, 4.595, -15.146], [-3.992, -2.262, -15.078], [-0.981, 2.75, -14.923], [-2.912, 0.455, -14.651], [-1.048, 5.836, -14.363], [-1.115, -0.622, -13.936], [-6.206, 4.753, -13.072], [-6.064, -1.56, -12.936], [-5.168, 2.675, -12.755], [-3.054, 1.4, -12.365], [-0.744, 5.121, -12.283], [-0.568, 0.074, -11.856], [-1.99, 3.399, -11.777], [-5.535, 0.357, -11.693], [-0.145, 2.246, -11.406], [-3.778, 0.162, -11.117], [-4.084, 3.845, -11.225], [-2.381, -1.079, -11.185], [-6.616, 2.834, -11.129], [-4.546, 5.702, -10.841], [-7.155, 1.098, -10.685], [-5.038, 2.958, -9.634], [0.009, 2.577, -9.533], [-0.896, 4.228, -9.632], [-2.405, 7.176, -9.348], [-3.513, 0.056, -9.178], [-5.969, 1.354, -9.072], [-1.017, 1.124, -9.127], [-3.41, 5.654, -9.103], [-3.262, 2.725, -9.044], [-5.812, 4.481, -8.981], [-5.788, -1.555, -8.918], [-0.673, 6.953, -8.909], [-2.501, 4.238, -8.16], [-5.075, -0.027, -8.058], [-0.003, 8.578, -8.046], [-2.533, 1.409, -7.773], [-5.022, -2.91, -7.629], [-7.459, 1.498, -7.489], [-1.658, 2.95, -6.947], [-1.752, 5.585, -6.835], [-4.241, 1.285, -6.801], [-1.623, -0.054, -6.867], [-4.232, -1.358, -6.796], [-4.002, 4.301, -6.786], [-6.58, 0.002, -6.781], [-6.682, 3.008, -6.706], [-6.748, -3.03, -6.733], [-0.033, 2.855, -5.898], [-2.517, -1.435, -5.893], [-4.932, 2.856, -5.891], [-4.979, -0.009, -5.267], [-7.44, -4.317, -5.246], [-2.504, 4.337, -5.313], [-3.245, -0.129, -4.514], [-0.776, 1.559, -4.53], [-3.44, 2.864, -4.554], [-5.705, 4.182, -4.499], [-3.253, 5.895, -4.531], [-5.972, -1.448, -4.529], [-0.769, 4.19, -4.545], [-5.74, 1.561, -4.519], [-0.974, 7.183, -4.548], [-2.492, 1.439, -3.657], [-4.984, -2.878, -3.657], [0.0, 5.755, -3.657], [0.0, 2.878, -3.064], [-2.492, -1.439, -3.064], [-4.984, 2.878, -3.064], [-6.72, 0.128, -2.24], [-1.736, 2.75, -2.24], [-6.498, -2.878, -2.24], [-1.736, 0.128, -2.24], [-4.228, -1.567, -2.24], [-1.513, 5.755, -2.24], [-4.228, 4.445, -2.24], [-6.72, 2.75, -2.24], [-4.005, 1.439, -2.24], [-4.984, 0.0, -1.417], [-7.476, -4.316, -1.417], [-2.492, 4.316, -1.417], [-2.492, 1.439, -0.823], [-4.984, 5.755, -0.823], [-7.476, 1.439, -0.823], [-0.757, 1.311, 0.0], [-5.741, -1.311, 0.0], [-0.979, 4.316, 0.0], [-3.249, 5.627, 0.0], [-0.757, 7.322, 0.0], [-3.471, 0.0, 0.0], [-5.741, 1.311, 0.0], [-3.249, 3.006, 0.0], [-5.963, 4.316, 0.0], [0.0, 2.878, 0.823], [-2.492, -1.439, 0.823], [-4.984, 2.878, 0.823], [-4.984, 0.0, 1.417], [-7.476, -4.316, 1.417], [-2.492, 4.316, 1.417], [-4.228, 1.567, 2.24], [-6.72, -0.128, 2.24], [-4.005, -1.439, 2.24], [-6.72, -2.75, 2.24], [-1.736, -0.128, 2.24], [-6.498, 2.878, 2.24], [-1.736, 5.884, 2.24], [-4.228, 4.188, 2.24], [-1.513, 2.878, 2.24], [-2.492, 1.439, 3.064], [-4.984, -2.878, 3.064], [0.0, 5.755, 3.064], [0.0, 2.878, 3.657], [-2.492, -1.439, 3.657], [-4.984, 2.878, 3.657], [-5.743, -1.563, 4.548], [-3.244, 0.105, 4.516], [-5.968, 1.436, 4.546], [-0.76, 7.064, 4.545], [-5.746, 4.438, 4.522], [-0.981, 1.464, 4.514], [-3.266, 2.754, 4.497], [-0.74, 4.444, 4.537], [-3.464, 5.767, 4.553], [-4.97, 0.0, 5.32], [-7.487, -4.298, 5.28], [-2.492, 4.308, 5.289], [-2.536, 1.452, 5.87], [-4.991, -2.905, 5.904], [0.035, 5.757, 5.9], [-1.846, 3.036, 6.728], [-1.493, 0.064, 6.716], [-4.234, 1.256, 6.718], [-1.711, 5.621, 6.79], [-6.693, -2.968, 6.784], [-6.562, -0.062, 6.89], [-4.08, 4.314, 6.821], [-4.247, -1.338, 6.838], [-6.685, 2.996, 6.857], [-2.443, -1.398, 7.38], [-0.175, 2.866, 7.519], [-4.941, 2.753, 7.636], [-7.406, -4.203, 8.123], [-2.591, 4.368, 8.156], [-5.06, -0.2, 8.237], [-1.003, 7.295, 8.86], [-0.672, 1.689, 8.919], [-5.684, 1.44, 8.977], [-0.891, 4.199, 9.117], [-3.34, 5.917, 9.037], [-3.591, 3.051, 9.038], [-3.343, 0.072, 9.058], [-7.464, 1.486, 9.369], [-6.118, 4.277, 9.529], [-5.715, -1.28, 9.75], [-4.932, 5.595, 10.072], [-3.437, 1.618, 10.131], [-2.561, -1.224, 10.181], [-0.63, 2.558, 10.557], [-7.389, 1.777, 11.222], [-1.893, 1.301, 11.254], [-4.481, 1.549, 11.687], [-7.436, 3.994, 11.455], [-4.102, 4.911, 11.677], [-6.089, -0.046, 11.798], [-0.952, 3.798, 11.954], [-6.78, -2.531, 11.891], [-2.017, 5.709, 12.237], [-4.227, -1.113, 12.521], [-4.544, 3.187, 12.888], [-2.98, 0.404, 13.104], [-1.146, 7.774, 13.263], [-1.013, 2.942, 14.025], [-5.244, -2.664, 13.569], [-6.488, -0.601, 13.985], [-2.585, 5.251, 14.905], [-0.578, 7.468, 15.392], [-4.38, 3.09, 15.875], [-6.295, 2.063, 15.967], [-6.127, -0.044, 16.084], [-6.26, -3.211, 16.223], [-3.195, 0.429, 16.086], [-3.594, -2.172, 17.364], [-1.127, 1.736, 17.604], [-1.618, 4.378, 16.791], [-1.503, -0.625, 19.419], [-4.142, 0.89, 19.108], [-0.487, 5.269, 19.374], [-6.108, 4.28, 19.102], [-6.075, -1.302, 19.144], [-3.17, 3.749, 18.779]]}, "structure_relaxed_in_r2scan": {"lattice_angstrom": [[0.0, 8.633, 0.0], [-7.476, -4.317, 0.0], [2.464, -1.61, 37.374]], "species": ["Gd", "Gd", "Si", "Gd", "Si", "Si", "Gd", "Gd", "O", "O", "Gd", "Gd", "O", "O", "Gd", "Gd", "O", "O", "Ga", "O", "O", "O", "Ga", "Ga", "Ga", "Ga", "O", "Ga", "O", "O", "O", "O", "O", "O", "O", "O", "Ga", "Ga", "Ga", "Ga", "Ga", "Ga", "O", "O", "O", "O", "O", "O", "O", "O", "O", "Ga", "Ga", "Ga", "Ga", "Ga", "Ga", "O", "O", "O", "O", "O", "O", "O", "O", "O", "Ga", "Ga", "Ga", "Ga", "Ga", "Ga", "O", "O", "O", "O", "O", "O", "O", "O", "O", "Ga", "Ga", "Ga", "Ga", "Ga", "Ga", "O", "O", "O", "O", "O", "O", "O", "O", "O", "Ga", "Ga", "Ga", "Ga", "Ga", "Ga", "O", "O", "O", "O", "O", "O", "O", "O", "O", "Ga", "Ga", "Ga", "Ga", "Ga", "Ga", "O", "O", "O", "O", "O", "O", "O", "O", "O", "Ga", "Ga", "Ga", "Ga", "Ga", "Ga", "O", "O", "O", "O", "O", "O", "O", "O", "O", "Ga", "Ga", "Ga", "Ga", "Ga", "Ga", "O", "O", "O", "O", "O", "O", "O", "Ga", "O", "O", "Ga", "Ga", "Ga", "Ga", "O", "O", "O", "Gd", "O", "Gd", "O", "O", "Gd", "O", "Ga", "Gd", "O", "Gd", "Gd", "O", "Si", "Gd", "Gd", "O", "Gd", "Si", "Si", "Gd", "Gd", "Si", "Si", "Gd", "Gd", "Gd", "Si", "Si"], "cartesian_positions_angstrom": [[-6.183, -0.751, -16.554], [-3.341, 3.751, -16.383], [-5.589, 1.91, -15.516], [-6.776, 4.581, -15.229], [-4.012, -2.316, -15.116], [-0.983, 2.729, -14.903], [-2.864, 0.398, -14.792], [-0.984, 5.837, -14.521], [-1.098, -0.67, -13.945], [-6.162, 4.71, -13.086], [-6.053, -1.529, -13.035], [-5.148, 2.59, -12.813], [-2.995, 1.335, -12.382], [-0.584, 5.135, -12.36], [-0.57, 0.057, -11.935], [-1.935, 3.404, -12.014], [-5.488, 0.332, -11.628], [-0.126, 2.246, -11.392], [-3.726, 0.158, -11.119], [-4.034, 3.81, -11.221], [-2.4, -1.15, -11.168], [-6.563, 2.824, -11.074], [-4.499, 5.659, -10.965], [-7.11, 1.072, -10.712], [-5.058, 2.978, -9.67], [0.01, 2.606, -9.568], [-0.885, 4.268, -9.604], [-2.424, 7.149, -9.351], [-3.487, 0.063, -9.142], [-5.993, 1.368, -9.012], [-1.026, 1.204, -9.023], [-3.44, 5.654, -9.056], [-3.325, 2.738, -8.948], [-5.826, 4.465, -8.926], [-5.802, -1.547, -8.883], [-0.711, 7.017, -8.839], [-2.49, 4.245, -8.184], [-5.076, -0.023, -8.064], [-0.011, 8.608, -8.022], [-2.542, 1.428, -7.751], [-5.016, -2.909, -7.656], [-7.447, 1.511, -7.512], [-1.695, 2.984, -6.862], [-1.734, 5.594, -6.797], [-4.244, 1.278, -6.749], [-1.6, -0.007, -6.767], [-4.235, -1.351, -6.762], [-4.005, 4.323, -6.735], [-6.569, 0.018, -6.736], [-6.696, 3.008, -6.659], [-6.734, -3.019, -6.687], [-0.025, 2.866, -5.9], [-2.512, -1.439, -5.898], [-4.939, 2.872, -5.896], [-4.976, -0.002, -5.281], [-7.456, -4.312, -5.256], [-2.501, 4.328, -5.343], [-3.251, -0.134, -4.476], [-0.766, 1.569, -4.486], [-3.452, 2.872, -4.514], [-5.724, 4.184, -4.46], [-3.244, 5.89, -4.5], [-5.968, -1.435, -4.491], [-0.772, 4.188, -4.509], [-5.735, 1.562, -4.48], [-0.981, 7.19, -4.5], [-2.492, 1.439, -3.657], [-4.984, -2.878, -3.657], [0.0, 5.755, -3.657], [0.0, 2.878, -3.064], [-2.492, -1.439, -3.064], [-4.984, 2.878, -3.064], [-6.72, 0.128, -2.24], [-1.736, 2.75, -2.24], [-6.498, -2.878, -2.24], [-1.736, 0.128, -2.24], [-4.228, -1.567, -2.24], [-1.513, 5.755, -2.24], [-4.228, 4.445, -2.24], [-6.72, 2.75, -2.24], [-4.005, 1.439, -2.24], [-4.984, 0.0, -1.417], [-7.476, -4.316, -1.417], [-2.492, 4.316, -1.417], [-2.492, 1.439, -0.823], [-4.984, 5.755, -0.823], [-7.476, 1.439, -0.823], [-0.757, 1.311, 0.0], [-5.741, -1.311, 0.0], [-0.979, 4.316, 0.0], [-3.249, 5.627, 0.0], [-0.757, 7.322, 0.0], [-3.471, 0.0, 0.0], [-5.741, 1.311, 0.0], [-3.249, 3.006, 0.0], [-5.963, 4.316, 0.0], [0.0, 2.878, 0.823], [-2.492, -1.439, 0.823], [-4.984, 2.878, 0.823], [-4.984, 0.0, 1.417], [-7.476, -4.316, 1.417], [-2.492, 4.316, 1.417], [-4.228, 1.567, 2.24], [-6.72, -0.128, 2.24], [-4.005, -1.439, 2.24], [-6.72, -2.75, 2.24], [-1.736, -0.128, 2.24], [-6.498, 2.878, 2.24], [-1.736, 5.884, 2.24], [-4.228, 4.188, 2.24], [-1.513, 2.878, 2.24], [-2.492, 1.439, 3.064], [-4.984, -2.878, 3.064], [0.0, 5.755, 3.064], [0.0, 2.878, 3.657], [-2.492, -1.439, 3.657], [-4.984, 2.878, 3.657], [-5.736, -1.56, 4.506], [-3.254, 0.116, 4.486], [-5.973, 1.434, 4.501], [-0.757, 7.068, 4.502], [-5.746, 4.447, 4.487], [-0.984, 1.448, 4.471], [-3.264, 2.755, 4.473], [-0.747, 4.452, 4.494], [-3.47, 5.756, 4.512], [-4.979, 0.008, 5.326], [-7.487, -4.299, 5.282], [-2.489, 4.31, 5.297], [-2.549, 1.453, 5.892], [-4.992, -2.904, 5.906], [0.033, 5.765, 5.893], [-1.818, 3.032, 6.677], [-1.515, 0.041, 6.691], [-4.25, 1.288, 6.705], [-1.724, 5.632, 6.723], [-6.715, -2.957, 6.721], [-6.542, -0.067, 6.799], [-4.068, 4.313, 6.8], [-4.237, -1.327, 6.778], [-6.691, 3.01, 6.775], [-2.455, -1.416, 7.425], [-0.166, 2.898, 7.533], [-4.975, 2.808, 7.716], [-7.408, -4.21, 8.084], [-2.598, 4.36, 8.161], [-5.024, -0.179, 8.194], [-0.971, 7.273, 8.838], [-0.638, 1.667, 8.88], [-5.691, 1.44, 8.909], [-0.866, 4.189, 8.98], [-3.325, 5.912, 9.008], [-3.491, 2.951, 8.987], [-3.303, 0.002, 9.033], [-7.459, 1.44, 9.325], [-5.961, 4.189, 9.279], [-5.69, -1.285, 9.604], [-4.988, 5.586, 10.106], [-3.345, 1.551, 10.12], [-2.524, -1.297, 10.188], [-0.549, 2.373, 10.588], [-7.383, 1.619, 11.158], [-1.796, 1.105, 11.19], [-4.433, 1.49, 11.617], [-7.292, 3.803, 11.509], [-4.056, 4.769, 11.594], [-6.032, -0.16, 11.78], [-0.876, 3.607, 11.93], [-6.509, -2.68, 11.572], [-2.006, 5.526, 12.243], [-4.143, -1.228, 12.465], [-4.351, 3.094, 12.896], [-2.901, 0.324, 13.121], [-1.039, 7.693, 13.244], [-1.081, 2.889, 14.234], [-5.19, -2.728, 13.646], [-6.445, -0.745, 13.935], [-2.525, 5.286, 14.974], [-0.482, 7.47, 15.438], [-4.32, 3.118, 15.934], [-6.23, 2.086, 16.204], [-6.08, -0.065, 16.062], [-6.217, -3.122, 16.34], [-3.152, 0.468, 16.031], [-3.485, -2.086, 17.429], [-1.177, 1.7, 17.665], [-1.559, 4.426, 16.887], [-1.606, -0.566, 19.581], [-4.192, 0.917, 19.16], [-0.473, 5.309, 19.455], [-6.125, 4.261, 19.151], [-6.081, -1.345, 19.051], [-3.152, 3.794, 18.869]]}}], "notes_on_the_results": {"notes": ["in cell 1 one or more of the contact's atoms have at least four O neighbours, as in their oxide, which the mixed layer's thickness can miss; the barrier is that of this reacted interface", "in cell 1 the two interfaces together hold much more O than the semiconductor's formula gives, as the search could add and remove atoms; a real contact with less O to draw on could have another barrier", "at electron barriers under 0.27 eV the Fermi level is inside r²SCAN's own conduction band, whose electrons may hold the barrier up", "in its cell the two crystals have mixed, so the interface isn't abrupt: the barrier there is that of the mixed layer found, and not of the contact's own crystal and face, and the interface energy includes the heat of that reaction, as far as this thin cell and short search let it go", "the search could add or remove atoms at the chemical potentials given, as if from a reservoir, and the interface energy includes what that gained; had the two crystals been their only source, with pure elements left over, the same cells would give −1.75 J/m², or less if those elements reacted in turn", "the bulk lattices, and any relaxation that isn't's, with its printed forces, are from older builds, which hold a lanthanide's 4f shell in the core by other PAW files: pslibrary's, with an added f projector"]}, "run_times": ["structure search with the learned potential PET-MAD (193 atoms): 972 s on 16 vCPUs (AMD EPYC).", "r²SCAN relaxation in our DFT code (193 atoms): 1,528 s on 16 vCPUs (AMD EPYC).", "r²SCAN single point of a contact's cell in our DFT code (193 atoms): 81 s on 32 vCPUs (AMD EPYC).", "r²SCAN single point of the bulk semiconductor in our DFT code (10 atoms): 3 s on 16 vCPUs (AMD EPYC).", "r²SCAN single points of the bulk references in our DFT code, 5 runs (2 to 16 atoms): 5 to 12 s each on 8 vCPUs (AMD EPYC, Intel Xeon).", "r²SCAN single points of the bulk references in our DFT code (2 atoms): 5 s on 16 vCPUs (AMD EPYC)."]}